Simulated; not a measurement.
{"formula": "CsBiCuF6", "space_group": "P1", "property": "relaxed structure and formation energy", "method": {"name": "r²SCAN+U (U = 3 eV on Cu)", "program": "dft", "known_error": "On oxides, oxysalts and halides of mono- and divalent Cu in our tests, each left out of the fit of its elements' energies, it missed measured formation enthalpies by 0.02 eV per atom on average. Its competing phases and elements may have used any of our builds. Put on one zero, their energies agreed within 0.13 meV per atom in nine of ten, but about one magnetic run in fifty ended in another state."}, "notes": ["The values with spin–orbit coupling rest on a further run, with no atom moved and the spins started along c. All the others leave it out. In our tests on four compounds of Pb, formation energies lay 0.12 eV per atom below measured enthalpies on average without the coupling, and 0.03 below with it.", "The hull is built from a list of measured and predicted phases of these elements, in the same method. Most of those were relaxed by a learned potential and then loosely by DFT, which in a few left the potential's cell as it was.", "The energies of the metals with a U, and of O₂, F₂ and Cl₂, each have a shift that is fitted to measured formation enthalpies.", "A label such as F1 counts that element's sites, in the structure's order.", "The formation energy is relative to bcc Cs, rhombohedral Bi, Cu's fitted energy and F₂'s fitted energy.", "Our list of phases has no other structure of this formula, so none was compared.", "In our tests on five chlorides and bromides, the gap in r²SCAN with a U was up to 1.5 eV too narrow. We have tested no fluoride, whose gap may be several eV too narrow.", "r²SCAN+U can choose the wrong magnetic order, or give one to a crystal that really has none.", "Where Cu is beyond divalent, the gap and the moments can be false: r²SCAN with a U gave both to LaCuO₃, whose films are paramagnetic metals (Wang et al., arXiv:2504.07369, 2025)."], "caution": "Some of these results are doubtful; see the notes after them.", "structure": {"cell": {"a": 5.469, "b": 5.76, "c": 6.074, "alpha": 89.66, "beta": 88.41, "gamma": 66.72}, "sites": [["Cs", "1a", 0, 0, 0], ["Bi", "1a", 0.6814, 0.6549, 0.4952], ["Cu", "1a", 0.3206, 0.3022, 0.4398], ["F", "1a", 0.0369, 0.2566, 0.5915], ["F", "1a", 0.0482, 0.5177, 0.2478], ["F", "1a", 0.3044, 0.6564, 0.6225], ["F", "1a", 0.5039, 0.9039, 0.2337], ["F", "1a", 0.5721, 0.0706, 0.632], ["F", "1a", 0.5898, 0.3896, 0.2877]], "relaxed_in": "r²SCAN+U (U = 3 eV on Cu)", "before_relaxation": {"source": "a calculated one from the Alexandria database", "space_group": "P1", "cell": {"a": 5.662, "b": 6.025, "c": 6.162, "alpha": 88.74, "beta": 88.48, "gamma": 63.8}, "sites": [["Cs", "1a", 0, 0, 0], ["Bi", "1a", 0.687, 0.6621, 0.4938], ["Cu", "1a", 0.3419, 0.3159, 0.4604], ["F", "1a", 0.0616, 0.2962, 0.6285], ["F", "1a", 0.0682, 0.5355, 0.2677], ["F", "1a", 0.3359, 0.6579, 0.6515], ["F", "1a", 0.4949, 0.9105, 0.2294], ["F", "1a", 0.604, 0.0546, 0.6319], ["F", "1a", 0.6112, 0.3838, 0.3048]]}}, "values": {"formation_energy_eV_per_atom": -2.437, "energy_above_hull_meV_per_atom": 62, "band_gap_eV": 3.22, "gap_is_direct": false, "least_direct_gap_eV": 3.3, "density_g_per_cm3": 4.91, "volume_Å3_per_atom": 19.52, "magnetic_order": "ferromagnetic", "kind_of_order_is_decided_in_this_method": false, "net_moment_μB_per_formula_unit": 1.0, "formation_energy_with_spin_orbit_eV_per_atom": -2.375, "band_gap_with_spin_orbit_eV": 3.19, "dimensions_of_bonding": 3, "is_polar": true, "nearest_neighbours_Å": {"Cu–F": 1.89, "Bi–F": 2.12, "Cs–F": 2.92}, "neighbours": {"Cs": "8 F at 2.92 to 3.45 Å [2 more F at 3.93 to 3.94 Å]", "Bi": "6 F at 2.12 to 2.43 Å", "Cu": "6 F (4 at 1.89 to 1.94 and 2 at 2.30 to 2.45 Å) [CuF₆ octahedron, uneven bonds, angles 75 to 102°]", "F1, F5 and F6": "1 Cu at 1.89 to 1.94 Å, 1 Bi at 2.20 to 2.43 Å (Cu–F–Bi 98 to 109°) and 1 Cs at 2.92 to 3.19 Å", "F2": "1 Cu at 1.93 Å, 1 Bi at 2.35 Å (Cu–F–Bi 100°) and 2 Cs at 3.07 and 3.45 Å", "F3": "1 Bi at 2.18 Å, 1 Cu at 2.30 Å (Bi–F–Cu 98°) and 1 Cs at 3.03 Å", "F4": "1 Bi at 2.12 Å, 1 Cu at 2.45 Å (Bi–F–Cu 99°) and 2 Cs at 2.99 and 3.26 Å"}, "shortest_distances_of_other_pairs_Å": {"Bi–Cu": 3.29, "Cs–Cu": 4.0}, "lowest_mixture_of_other_formulas": [{"formula": "CsBi3F10", "space_group": "Fm-3m", "share_of_atoms": 0.518, "formation_energy_eV_per_atom": -2.712, "structure_is_from": "Alexandria"}, {"formula": "CsCu2F5", "space_group": "P2_1/c", "share_of_atoms": 0.333, "formation_energy_eV_per_atom": -2.2}, {"formula": "Cs7Cu6F19", "space_group": "P2_1/c", "share_of_atoms": 0.148, "formation_energy_eV_per_atom": -2.425, "structure_is_from": "the Materials Project"}], "energy_above_that_mixture_meV_per_atom": 62}, "notes_on_the_results": {"notes": ["DFT reaches this structure both by itself and after a learned potential has taken the relaxation's first steps. No distortion of lower symmetry was looked for, except any that an order of spins or orbitals brings, so the crystal may be unstable against one.", "Another state ties with parallel spins, which are shown by convention.", "The lowest orders that were compared lie within 1 meV per magnetic atom of each other, so in this method the crystal would order only below about 10 K, if at all, unless other pairs of spins couple more strongly.", "Through its 6 F, Bi shares edges with 3 Cu. Through its 6 F, Cu shares edges with 3 Bi. That count leaves out Cs.", "The magnetic order is undecided, since the lowest states are too close to rank with confidence.", "The gap depends on the order: in r²SCAN+U and on the same k-points, another state, with opposed spins and no net moment, has a gap that is 0.09 eV wider.", "Occupations of the d shells' natural orbitals, out of 1 for each spin, with U = 3 eV on Cu: Cu, majority 1.00 × 2, 0.99 × 3 and minority 1.00 × 2, 0.99 × 2, 0.22.", "The electrons with a U may settle in several states, and this is the lowest that a search found in this cell.", "The band gap is indirect, from the zone-boundary point k = (0.5, 0.5, 0.5) to the zone-boundary point k = (0.5, 0, 0.5). Both edges of the gap belong to the minority spin. The least direct gap within one spin lies at the zone-boundary point k = (0.5, 0.5, 0.5). Here k is in the reciprocal axes of the conventional cell."]}, "run_times": {"relaxation_and_ground_state": ["The learned potential PET-MAD, first guess at the structure, which DFT may not use (9 atoms): 10 s on 4 vCPUs (Intel Xeon).", "r²SCAN+U single point, 11 runs (9 atoms): from 12 s (36 k-points, spin-polarised, light settings) to 31 s (48 k-points, spin-polarised, light settings) on 4 vCPUs (Intel Xeon), summing to 3.9 min.", "r²SCAN+U single point, 9 runs (spin-polarised): from 9 s (18 atoms, 24 k-points, light settings) to 71 s (18 atoms, 108 k-points) on 16 vCPUs (Intel Xeon), summing to 3.0 min.", "r²SCAN+U search for the lowest filling of the orbitals, 3 runs (9 atoms, 3×3×3 k-mesh, spin-polarised, light settings): 20 to 22 s each on 4 vCPUs (Intel Xeon), summing to 63 s.", "r²SCAN+U relaxation, 2 runs (9 atoms, spin-polarised, 7 steps): 21 s (60 k-points) and 37 s (48 k-points) on 16 vCPUs (Intel Xeon).", "r²SCAN+U single point with band energies, 3 runs (9 atoms, 216 k-points, spin-polarised): from 37 s (bands at 15 k-points) to 70 s (bands at 205 k-points) on 16 vCPUs (Intel Xeon), summing to 2.5 min.", "r²SCAN+U single point with band energies (9 atoms, 48 k-points, bands at 19 k-points, spin-polarised): 19 s on 4 vCPUs (Intel Xeon).", "r²SCAN+U+SOC single point with band energies (9 atoms, 48 k-points, bands at 19 k-points): 37 s on 16 vCPUs (Intel Xeon).", "Together these used 2.2 vCPU-hours."]}}